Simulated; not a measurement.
{"series": "Loss of MeCp from M(MeCp)2 as a radical, in the gas", "what_changes": "the central atom, M", "about": "These values are gathered from the members' own records, and the series may have further members that aren't given here. A pair of members is compared in the methods that have both. The methods disagree on it if two put it in opposite orders, each by more than any stated margin, and it's otherwise too close to tell if one is within that margin. Signs are counted likewise. A percentage is null where the mean size is within the margin. Agreement between methods doesn't show that they're right.", "quantities": [{"quantity": "the reaction's enthalpy at 298 K, in kJ/mol", "methods_and_checks": [{"for": ["Mg(MeCp)2", "Ca(MeCp)2", "Sr(MeCp)2", "Ba(MeCp)2", "Zn(MeCp)2", "Ge(MeCp)2", "Sn(MeCp)2"], "about": "Single points, in Gaussian bases, on PBE0-D3(BJ) structures, with shared vibrational and spin–orbit terms. CCSD(T) is in a triple-zeta basis, with MP2's correction to quadruple zeta. A member may never have been made. The check that follows covers only the members that are marked as within it. On 36 measured main-group bond enthalpies (nearly all to H, halogens or alkyls, and none of them to Ga or In), ωB97M-V is off by a mean of 10 kJ/mol (3.1%), and passes the marks that were set beforehand."}, {"for": ["Mn(MeCp)2", "Fe(MeCp)2", "Ru(MeCp)2", "Co(MeCp)2", "Ni(MeCp)2", "Pd(MeCp)2", "Pt(MeCp)2", "Cu(MeCp)2"], "about": "Single points, in Gaussian bases, on PBE0-D3(BJ) structures, with shared vibrational and spin–orbit terms. CCSD(T) is in a triple-zeta basis, with MP2's correction to quadruple zeta. A member may never have been made. The check that follows covers only the members that are marked as within it. On 30 measured transition metals' bond enthalpies (nearly all to F, Cl or methyl, and none of them to Zr or Hf), ωB97M-V is off by a mean of 18 kJ/mol (4.8%), and passes the marks that were set beforehand."}], "members": [{"member": "Mg(MeCp)2", "ωB97M-V": 336.3, "PBE0-D3(BJ)": 316.2, "r²SCAN-D4": 312.0, "ωB97M(2)": 323.6, "CCSD(T)": 333.4}, {"member": "Ca(MeCp)2", "ωB97M-V": 386.4, "PBE0-D3(BJ)": 367.2, "r²SCAN-D4": 365.2, "ωB97M(2)": 373.1, "CCSD(T)": 382.5}, {"member": "Sr(MeCp)2", "ωB97M-V": 367.5, "PBE0-D3(BJ)": 348.0, "r²SCAN-D4": 343.2, "ωB97M(2)": 358.0, "CCSD(T)": 366.3}, {"member": "Ba(MeCp)2", "ωB97M-V": 369.6, "PBE0-D3(BJ)": 349.8, "r²SCAN-D4": 344.5, "ωB97M(2)": 360.5, "CCSD(T)": 358.3}, {"member": "Mn(MeCp)2", "note": "The reaction energy by ωB97M(2) lies 99 kJ/mol outside the range of ωB97M-V, PBE0-D3(BJ) and r²SCAN-D4. Either side may be wrong, as where one determinant describes a species badly. The methods disagree on the spin of Mn(MeCp)2: the sextet is lower in PBE0-D3(BJ). Every value is for the doublet.", "ωB97M-V": 301.9, "PBE0-D3(BJ)": 249.5, "r²SCAN-D4": 290.3, "ωB97M(2)": 400.9, "CCSD(T)": 301.0}, {"member": "Fe(MeCp)2", "note": "ωB97M-V's reaction energy is 71 kJ/mol below CCSD(T)'s 508 (both electronic), so the main value is unsure. In ωB97M-V the quartet of Fe(MeCp) is only 10 kJ/mol higher, which is too little to be sure of its spin. CCSD(T) is unsure for Fe(MeCp)2, whose T1 diagnostic is 0.041. Its own record has more doubts.", "ωB97M-V": 420.6, "PBE0-D3(BJ)": 381.0, "r²SCAN-D4": 447.9, "ωB97M(2)": 623.8, "CCSD(T)": 492.1}, {"member": "Ru(MeCp)2", "note": "ωB97M-V's reaction energy is 34 kJ/mol below CCSD(T)'s 623 (both electronic), so the main value is unsure. Its own record has more doubts.", "ωB97M-V": 570.1, "PBE0-D3(BJ)": 565.6, "r²SCAN-D4": 562.0, "ωB97M(2)": 621.6, "CCSD(T)": 604.5}, {"member": "Co(MeCp)2", "note": "ωB97M-V's reaction energy is 73 kJ/mol below CCSD(T)'s 434 (both electronic), so the main value is unsure. In ωB97M-V the quartet of Co(MeCp)2 is only 19 kJ/mol higher, which is too little to be sure of its spin. CCSD(T) is unsure for Co(MeCp)2, whose T1 diagnostic is 0.041. The DFT code warned of Co(MeCp) in CCSD(T) (reference not lowest), so that method's value is less sure. Its own record has more doubts.", "ωB97M-V": 348.6, "PBE0-D3(BJ)": 346.2, "r²SCAN-D4": 388.9, "ωB97M(2)": 466.1, "CCSD(T)": 421.1}, {"member": "Ni(MeCp)2", "note": "ωB97M-V's reaction energy is 41 kJ/mol below CCSD(T)'s 387 (both electronic), so the main value is unsure. ", "ωB97M-V": 333.0, "PBE0-D3(BJ)": 340.4, "r²SCAN-D4": 368.6, "ωB97M(2)": 366.2, "CCSD(T)": 374.5}, {"member": "Pd(MeCp)2", "note": "ωB97M-V's reaction energy is 37 kJ/mol below CCSD(T)'s 274 (both electronic), so the main value is unsure. The methods disagree on the spin of Pd(MeCp)2: the singlet is lower in ωB97M(2). Every value is for the triplet.", "ωB97M-V": 223.4, "PBE0-D3(BJ)": 239.0, "r²SCAN-D4": 257.0, "ωB97M(2)": 257.4, "CCSD(T)": 260.6}, {"member": "Pt(MeCp)2", "ωB97M-V": 328.6, "PBE0-D3(BJ)": 317.0, "r²SCAN-D4": 303.4, "ωB97M(2)": 363.1, "CCSD(T)": 337.1}, {"member": "Cu(MeCp)2", "note": "CCSD(T) is unsure for Cu(MeCp)2, whose T1 diagnostic is 0.049.", "ωB97M-V": 187.6, "PBE0-D3(BJ)": 211.9, "r²SCAN-D4": 248.8, "ωB97M(2)": 219.1, "CCSD(T)": 211.2}, {"member": "Zn(MeCp)2", "ωB97M-V": 240.7, "PBE0-D3(BJ)": 234.2, "r²SCAN-D4": 226.6, "ωB97M(2)": 248.0, "CCSD(T)": 258.7}, {"member": "Ge(MeCp)2", "ωB97M-V": 259.5, "PBE0-D3(BJ)": 257.7, "r²SCAN-D4": 243.4, "ωB97M(2)": 275.1, "CCSD(T)": 267.2}, {"member": "Sn(MeCp)2", "ωB97M-V": 257.2, "PBE0-D3(BJ)": 254.4, "r²SCAN-D4": 243.0, "ωB97M(2)": 274.7, "CCSD(T)": 270.7}], "agreement": {"margin": 4.0, "all methods": {"on_each_member's_sign": {"agree": 15, "disagree": 0}, "on_each_pair's_order": {"agree": 77, "disagree": 21, "too_close_to_tell": 7}}, "PBE0-D3(BJ) against ωB97M-V": {"on_each_member's_sign": {"agree": 15, "disagree": 0}, "on_each_pair's_order": {"agree": 96, "disagree": 3, "too_close_to_tell": 6}, "mean_difference": -10.2, "mean_absolute_difference_as_percent_of_the_mean_size": 5.0, "mean_absolute_difference_in_changes_between_members_as_percent_of_their_mean_size": 21.4}, "r²SCAN-D4 against ωB97M-V": {"on_each_member's_sign": {"agree": 15, "disagree": 0}, "on_each_pair's_order": {"agree": 90, "disagree": 11, "too_close_to_tell": 4}, "mean_difference": 0.92, "mean_absolute_difference_as_percent_of_the_mean_size": 7.8, "mean_absolute_difference_in_changes_between_members_as_percent_of_their_mean_size": 31.0}, "ωB97M(2) against ωB97M-V": {"on_each_member's_sign": {"agree": 15, "disagree": 0}, "on_each_pair's_order": {"agree": 85, "disagree": 14, "too_close_to_tell": 6}, "mean_difference": 40.0, "mean_absolute_difference_as_percent_of_the_mean_size": 14.0, "mean_absolute_difference_in_changes_between_members_as_percent_of_their_mean_size": 58.9}, "CCSD(T) against ωB97M-V": {"on_each_member's_sign": {"agree": 15, "disagree": 0}, "on_each_pair's_order": {"agree": 95, "disagree": 5, "too_close_to_tell": 5}, "mean_difference": 20.5, "mean_absolute_difference_as_percent_of_the_mean_size": 7.1, "mean_absolute_difference_in_changes_between_members_as_percent_of_their_mean_size": 28.6}}}]}